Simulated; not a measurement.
{"formula": "AuBe12", "space_group": "I4/mmm", "property": "plasma frequency and Fermi velocity", "method": {"name": "r²SCAN", "program": "The DFT code and BoltzTraP2 26.3.1", "known_error": "In our tests on 28 metals, its plasma frequencies missed the measured ones by 13% in the median and were mostly too high, most of all in the magnets Fe and FeSn, at 1.7 and 2.6 times the measured."}, "notes": ["BoltzTraP2 interpolated the bands from 195 irreducible k-points. The sums over the Fermi surface are at 300 K, without spin–orbit coupling. The plasma frequency is Drude's, unscreened. All electrons are taken to have one mean free path λ, which isn't calculated. Correlations that make electrons heavier are left out."], "values": {"plasma_frequency_eV": 4.65, "rms_fermi_velocity_1e5_m_per_s": 5.67, "resistivity_times_mean_free_path_1e-16_ohm_m2": 14.0, "lowest_plasma_frequency_eV": 4.37, "highest_plasma_frequency_eV": 5.16, "resistivity_times_mean_free_path_along_best_axis_1e-16_ohm_m2": 11.9, "resistivity_times_mean_free_path_along_worst_axis_1e-16_ohm_m2": 15.4}, "structure": {"cell": {"a": 7.322, "c": 4.26}, "sites": [["Au", "2a", 0, 0, 0], ["Be", "8f", 0.25, 0.25, 0.25], ["Be", "8i", 0.352, 0, 0], ["Be", "8j", 0.2661, 0.5, 0]], "relaxed_in": "r²SCAN", "starting_structure": "a calculated one from the Materials Project"}, "ground_state": {"method": "r²SCAN", "program": "dft", "energy_above_hull_meV_per_atom": 128, "magnetic_order": "none"}, "notes_on_the_results": {"notes": ["The plasma frequency is 4.37 eV in the ab plane and 5.16 along c, with a root mean square of 4.65. On their own k-mesh, these sums have 0.23 states per eV and atom at the Fermi level.", "The resistivity times λ is 15.4 × 10⁻¹⁶ Ω m² in the ab plane and 11.9 along c, with a harmonic mean of 14.0."]}, "run_times": {"this_property": ["r²SCAN single point with band energies (13 atoms, 384 k-points, bands at 84 k-points): 10 s on 4 vCPUs (AMD EPYC).", "r²SCAN single point with band energies, 2 runs (13 atoms, 384 k-points): 6 s (bands at 195 k-points) and 9 s (bands at 320 k-points) on 16 vCPUs (AMD EPYC).", "BoltzTraP2, band interpolation and Boltzmann transport, 2 runs (13 atoms, 5 bands): 8 s (84 irreducible k-points) and 8 s (195 irreducible k-points) on 4 vCPUs (AMD EPYC).", "Together these used 5.7 vCPU-minutes."]}}